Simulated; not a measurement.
{"formula": "AuSiAs", "space_group": "C2", "property": "electric field gradients and quadrupole couplings", "method": {"name": "r²SCAN", "program": "dft", "known_error": "These runs use's own PAW data, which differ from the ground state's."}, "notes": ["The gradients are for atoms at rest. Vzz is the tensor's principal value of largest size. A coupling is the size of eQVzz/h, for the isotope's tabulated quadrupole moment Q (Stone, IAEA, INDC(NDS)-0833, 2021).", "Spin–orbit coupling is left out, which can move the gradients at and beside Au. In our tests it moved some heavy elements' by next to nothing, and Bi's in Bi₂Se₃ by over half."], "caution": "The crystal's structure or ground state is in some doubt; see the notes after the results.", "values": {"sites": {"Au": {"Vzz_1e21_V_per_m2": 48.6, "asymmetry": 0.15, "Vzz_axis": "at 89° to its shortest bond (to Si)", "isotope": "197Au", "quadrupole_coupling_size_MHz": 643, "highest_NQR_line_MHz": 323}, "Si": {"Vzz_1e21_V_per_m2": 2.78, "asymmetry": 0.11}, "As": {"Vzz_1e21_V_per_m2": 12.6, "asymmetry": 0.13, "isotope": "75As", "quadrupole_coupling_size_MHz": 94.6, "highest_NQR_line_MHz": 47.4}}}, "structure": {"cell": {"a": 7.409, "b": 6.152, "c": 6.238, "beta": 119.1}, "sites": [["Au", "4c", 0.2497, 0, 0.2624], ["Si", "4c", 0.1812, 0.8664, 0.5776], ["As", "4c", 0.1881, 0.618, 0.0882]], "relaxed_in": "r²SCAN", "starting_structure": "a guess, made by putting other elements into another crystal's structure, and relaxing or resizing it with learned potentials"}, "ground_state": {"method": "r²SCAN", "program": "dft", "energy_above_hull_meV_per_atom": 46, "magnetic_order": "none"}, "notes_on_the_results": {"notes": ["Among the atoms of Au, Vzz lies along 2 different directions.", "By Löwdin's projections in the DFT code, Au's d orbitals hold 9.52 electrons, and dxy + dx²−y² − (dxz + dyz)/2 − dz² is −0.28, with z along the axis of Vzz. These counts move charge from anions to cations, so they compare only between sites with like neighbours, and to about 0.03 electron. A positive imbalance makes Vzz more positive, but uneven p orbitals, which aren't counted, often outweigh it.", "The gradient at Au is less sure than the known error says. Those of linear gold(I) were 11 to 38% too small, and those of square-planar gold(III) up to 1.9 mm/s off, most of all where the measured one is near zero.", "The remaining notes are on the crystal's structure and ground state.", "The crystal lies 46 meV per atom above another structure of this formula, one from our own calculations in space group Cc.", "At its size, the gap in r²SCAN is typically 20 to 40% too narrow, by our tests, and can be under half the real one."]}, "run_times": {"this_property": ["r²SCAN single point with electric field gradients (6 atoms, 300 k-points): 28 s on 4 vCPUs (Intel Xeon).", "r²SCAN single point (6 atoms, 300 k-points): 18 s on 4 vCPUs (AMD EPYC).", "Together these used 3.1 vCPU-minutes."]}}